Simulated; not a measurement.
{"formula": "FeSb3(PO4)4", "space_group": "Pm", "property": "a calculation that gave no result", "of": {"calculation": "a switching path"}, "method": {"name": "a switching path, for the crystal as relaxed in r²SCAN+U (U = 2.5 eV on Fe)", "program": "The DFT code for the ground state"}, "notes": ["The remaining notes are on the crystal's structure and ground state.", "In our tests on oxides, the gap in r²SCAN with a U missed measured ones by 0.5 eV on average, and was about as often too wide as too narrow.", "r²SCAN+U can choose the wrong magnetic order, or give one to a crystal that really has none."], "structure": {"cell": {"a": 4.979, "b": 6.547, "c": 9.931, "beta": 96.97}, "sites": [["Fe", "1a", 0.0132, 0, -0.0032], ["Sb", "1a", 0.0824, 0, 0.4424], ["Sb", "1b", 0.5879, 0.5, 0.1082], ["Sb", "1b", 0.6787, 0.5, 0.5931], ["P", "1a", 0.6054, 0, 0.1762], ["P", "1a", 0.6871, 0, 0.6853], ["P", "1b", 0.0245, 0.5, 0.8977], ["P", "1b", 0.0808, 0.5, 0.3726], ["O", "1a", 0.2979, 0, 0.1532], ["O", "1a", 0.6961, 0, 0.3295], ["O", "1a", 0.7706, 0, 0.8386], ["O", "1a", 0.9589, 0, 0.6219], ["O", "1b", 0.0159, 0.5, 0.742], ["O", "1b", 0.3848, 0.5, 0.3816], ["O", "1b", 0.7226, 0.5, 0.9277], ["O", "1b", 0.9664, 0.5, 0.2231], ["O", "2c", 0.163, 0.3041, 0.9584], ["O", "2c", 0.5227, 0.1895, 0.6388], ["O", "2c", 0.7339, 0.1785, 0.1039], ["O", "2c", 0.9657, 0.3198, 0.452]], "relaxed_in": "r²SCAN+U (U = 2.5 eV on Fe)", "starting_structure": "a calculated one from the Alexandria database"}, "ground_state": {"method": "r²SCAN+U", "program": "dft", "energy_above_hull_meV_per_atom": 73, "magnetic_order": "antiferromagnetic"}, "notes_on_the_results": {"notes": ["The polarisation would be the change from a reference, a non-polar structure halfway to the reversed crystal, and each one that DFT was given couldn't be relaxed, or changed too far as it relaxed. The search found only far references, which take a large shear, or a shift of over 1.2 Å for some atom or 0.56 Å as a root mean square. A real crystal may well not switch by so long a route. Of six far references that were found, DFT was given only the two that a learned potential, PET-OMat, chose after relaxing each itself. No value here is the potential's."]}, "run_times": {"this_calculation": ["The learned potential PET-OMat, screening of polarisation-switching paths (48 atoms, 6 paths): 2.2 min on 4 vCPUs (AMD EPYC).", "r²SCAN+U relaxation, unconverged, 2 runs (48 atoms, 18 k-points, spin-polarised, 30 steps): 4.4 to 5.9 min each on 16 vCPUs (Intel Xeon).", "r²SCAN+U relaxation, 3 runs (48 atoms, spin-polarised): from 30 s (18 k-points, 2 steps) to 7.0 min (18 k-points, 31 steps) on 16 vCPUs (Intel Xeon), summing to 10 min.", "r²SCAN+U single point, 2 runs (48 atoms, spin-polarised): 79 s (4×4×4 k-mesh) and 3.0 min (144 k-points) on 16 vCPUs (Intel Xeon).", "Together these used 6.7 vCPU-hours."]}}